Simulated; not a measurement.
{"formula": "Sc8Sb", "space_group": "I4/mmm", "property": "altermagnetism and spin splitting", "method": {"name": "r²SCAN", "program": "dft", "known_error": "Its classing of a given order agreed with a second analysis for all 137 antiferromagnets in our tests, so it is as sure as the calculated order and structure."}, "notes": ["The values leave out spin–orbit coupling."], "caution": "The crystal's structure or ground state is in some doubt; see the notes after the results.", "values": {"is_altermagnet": false, "largest_spin_moment_within_a_sphere_μB": 0.46, "best_other_order_less_best_altermagnet_meV_per_magnetic_atom": -23}, "structure": {"cell": {"a": 9.873, "c": 4.437}, "sites": [["Sc", "8h", 0.3394, 0.3394, 0], ["Sc", "8i", 0.3298, 0, 0], ["Sb", "2a", 0, 0, 0]], "relaxed_in": "r²SCAN", "starting_structure": "a calculated one from the Alexandria database"}, "ground_state": {"method": "r²SCAN", "program": "dft", "energy_above_hull_meV_per_atom": 96, "magnetic_order": "antiferromagnetic", "kind_of_order_is_decided_in_this_method": false}, "notes_on_the_results": {"notes": ["In the calculated order, spins are parallel out to 3.20 Å, and opposed in all of the Sc2–Sc2 pairs at 3.25 Å and in all of the Sc1–Sc1 pairs at 3.34 Å. An element's sites are numbered as they come in the structure. The real crystal's pattern can be another.", "It isn't an altermagnet, since a translation takes one spin's atoms to the other's, which makes the two spins' bands the same at every k-point. Of the orders that were searched, the best altermagnet lies 23 meV per Sc higher. That compares the best order of each sort on the structure and k-points of the search's rougher runs, and so leaves out what each gains by relaxing.", "The remaining notes are on the crystal's structure and ground state.", "The magnetic order is undecided, since the lowest states are too close to rank with confidence. DFT often gives a metal weak moments that the real one lacks, so this one's may not be real."]}}